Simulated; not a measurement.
{"formula": "Zr3Sb5", "space_group": "P-4n2", "property": "electric field gradients and quadrupole couplings", "method": {"name": "r²SCAN", "program": "dft", "known_error": "In our tests on 74 crystals, 83 quadrupole couplings of various elements lay typically 10% from the measured ones, and within 25% four times in five, though small ones can be far off."}, "notes": ["The gradients are for atoms at rest. Vzz is the tensor's principal value of largest size. A coupling is the size of eQVzz/h, for the isotope's tabulated quadrupole moment Q (Stone, IAEA, INDC(NDS)-0833, 2021). A site's number counts its element's sites in the structure's order.", "Spin–orbit coupling is left out, which can move the gradients at and beside Sb. In our tests it moved some heavy elements' by next to nothing, and Bi's in Bi₂Se₃ by over half."], "caution": "Some of these results are doubtful; see the notes after them.", "structure": {"cell": {"a": 6.826, "c": 16.584}, "sites": [["Zr", "2a", 0, 0, 0], ["Zr", "2c", 0, 0.5, 0.25], ["Zr", "4e", 0, 0, 0.3239], ["Zr", "4h", 0, 0.5, 0.5873], ["Sb", "4f", 0.338, 0.162, 0.25], ["Sb", "8i", 0.1542, 0.8126, 0.1533], ["Sb", "8i", 0.1572, 0.2711, 0.4463]], "relaxed_in": "r²SCAN", "starting_structure": "a guess, made by putting other elements into another crystal's structure, and relaxing or resizing it with learned potentials"}, "values": {"sites": {"Zr1": {"Vzz_1e21_V_per_m2": -0.01}, "Zr2": {"Vzz_1e21_V_per_m2": -7.33, "asymmetry": 0.17, "isotope": "91Zr", "quadrupole_coupling_size_MHz": 31.2, "highest_NQR_line_MHz": 9.3}, "Zr3": {"Vzz_1e21_V_per_m2": -5.41, "asymmetry": 0.28, "isotope": "91Zr", "quadrupole_coupling_size_MHz": 23.0, "highest_NQR_line_MHz": 6.8}, "Zr4": {"Vzz_1e21_V_per_m2": -1.94, "asymmetry": 0.1, "isotope": "91Zr", "quadrupole_coupling_size_MHz": 8.25, "highest_NQR_line_MHz": 2.47}, "Sb1": {"Vzz_1e21_V_per_m2": -26.4, "asymmetry": 0.54, "Vzz_axis": "at 23° to its shortest bond (to Zr)", "isotope": "121Sb", "quadrupole_coupling_size_MHz": 346, "highest_NQR_line_MHz": 98.8}, "Sb2": {"Vzz_1e21_V_per_m2": 25.9, "asymmetry": 0.89, "Vzz_axis": "at 79° to its shortest bond (to Zr)", "isotope": "121Sb", "quadrupole_coupling_size_MHz": 340, "highest_NQR_line_MHz": 91.6}, "Sb3": {"Vzz_1e21_V_per_m2": 40.5, "asymmetry": 0.17, "Vzz_axis": "at 80° to its shortest bond (to Zr)", "isotope": "121Sb", "quadrupole_coupling_size_MHz": 532, "highest_NQR_line_MHz": 159}}}, "ground_state": {"method": "r²SCAN", "program": "dft", "energy_above_hull_meV_per_atom": 28, "magnetic_order": "none"}, "notes_on_the_results": {"notes": ["By Löwdin's projections, Sb1's p orbital along the axis of Vzz holds 1.27 electrons, and the two across it 1.09 each on average; Sb2's p orbital along the axis of Vzz holds 1.02 electrons, and the two across it 1.23 each on average; Sb3's p orbital along the axis of Vzz holds 0.94 electrons, and the two across it 1.27 each on average. These counts move charge from anions to cations, so they compare only between sites with like neighbours, and to about 0.03 electron. In our tests such counts followed large changes of a gradient, but not always those of about 10%.", "At Zr1, Zr2, Zr3 and Zr4, a coarser mesh of k-points may change the gradient by up to a quarter, or by 0.04 × 10²¹ V/m² where it is small.", "At Zr1 the asymmetry comes out as 0.00, and 91Zr's coupling and highest NQR line as 0.059 and 0.018 MHz. Only Vzz is given as a value, and it shows only that the gradient is near zero, since in a metal so small a one may be mostly the k-mesh's noise.", "Where the asymmetry is near 1, Vzz's sign and axis say little."]}, "run_times": {"this_property": ["r²SCAN single point with electric field gradients, 2 runs (32 atoms): 53 s (72 k-points) and 72 s (128 k-points) on 16 vCPUs (Intel Xeon).", "r²SCAN single point (32 atoms, 150 k-points): 2.8 min on 16 vCPUs (Intel Xeon).", "Together these used 78 vCPU-minutes."]}}